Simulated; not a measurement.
{"formula": "CoPtAl2", "space_group": "Fm-3m", "property": "magnetic ground state among collinear orders", "method": {"name": "r²SCAN", "program": "dft", "known_error": "On metals of V to Ni other than oxides and halides in our tests, it told rightly whether a magnet has a net moment or is an antiferromagnet in 82 of 96, made strong magnets' net moments 14% too large on average, and gave moments to 13 of 22 that have no magnetic order. Its competing phases and elements may have used any of our builds. Put on one zero, their energies agreed within 0.13 meV per atom in nine of ten, but about one magnetic run in fifty ended in another state."}, "notes": ["The moments are spins alone, and a site's is that within a sphere whose radius is about 0.4 of its atom's shortest bond.", "The values with spin–orbit coupling rest on a further run, with no atom moved and the spins started along c. All the others leave it out.", "Plain r²SCAN's moments in the antiferromagnetic metals that we tested were about right where the measured ones are large, but 1 to 2 μB too high where those are about 2 μB or less. Plain r²SCAN also gives moments, small or large, to many metals that have no magnetic order."], "caution": "Some of these results are doubtful; see the notes after them.", "structure": {"cell": {"a": 5.952}, "sites": [["Co", "4a", 0, 0, 0], ["Pt", "4b", 0.5, 0.5, 0.5], ["Al", "8c", 0.25, 0.25, 0.25]], "relaxed_in": "r²SCAN", "starting_structure": "a calculated one from the Alexandria database"}, "values": {"magnetic_order": "antiferromagnetic", "kind_of_order_is_decided_in_this_method": false, "net_moment_μB_per_formula_unit": 0.0, "site_moments_μB": {"Co": [1.48, -1.48], "Pt": [0.05, -0.05]}, "with_spin_orbit": {"sizes_of_spin_moments_μB": {"Co": 1.48}}, "without_it_on_the_same_k_points": {"sizes_of_spin_moments_μB": {"Co": 1.48}}, "list_of_orders": [{"order": "the ground state's order (spins opposed in 2/3 of the Co–Co pairs at 4.20 Å and none at 5.94 Å)", "energy_meV_per_magnetic_atom": -4.5}, {"order": "parallel spins", "energy_meV_per_magnetic_atom": 0}, {"order": "spins opposed in 2/3 of the Co–Co pairs at 4.20 Å and 1/3 at 5.94 Å", "energy_meV_per_magnetic_atom": 52}, {"order": "spins opposed in half of the Co–Co pairs at 4.20 Å and all at 5.94 Å", "energy_meV_per_magnetic_atom": 163}]}, "ground_state": {"method": "r²SCAN", "program": "dft", "energy_above_hull_meV_per_atom": 0}, "notes_on_the_results": {"notes": ["By their coarse meshes of k-points, the list's energies can be several meV off.", "The magnetic order is undecided, since the lowest states are too close to rank with confidence. One of them has a net moment of 1.3 μB per formula unit, and the values are for another. Spins are opposed in 2/3 of the Co–Co pairs at 4.21 Å and in none at 5.95 Å. The spins form alternating (100) layers, 3.0 Å apart.", "This is the lowest state found from five collinear starts. The list's distances and energies, per Co, are from rougher runs with fewer k-points, on the structure relaxed from parallel spins. With the two compared states relaxed and with the full k-points, this state lies 3.3 meV per Co below parallel spins. The list leaves out the state without moments, which lies at +448.", "In its magnetic order, a distortion strains the crystal by up to 0.6%, which is averaged out in the structure that is given."]}}